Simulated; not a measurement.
{"formula": "Mo6O11", "space_group": "P-1", "property": "magnetic ground state among collinear orders", "method": {"name": "r²SCAN+U (U = 2.7 eV on Mo)", "program": "our DFT code", "known_error": "On oxides and halides with a U in our tests, it told rightly whether a magnet has a net moment or is an antiferromagnet in 158 of 184, missed measured ordered moments by 0.3 μB on average, and gave an order to 10 of 11 that really have none. Its competing phases and elements may have used any of our builds. Put on one zero, their energies agreed within 0.13 meV per atom in nine of ten, but about one magnetic run in fifty ended in another state."}, "notes": ["The moments are spins alone, and a site's is that within a sphere whose radius is about 0.4 of its atom's shortest bond. That holds only a third to three quarters of a 4d or 5d ion's spin.", "A label such as Mo1 counts that element's sites, in the structure's order.", "In r²SCAN+U, our DFT code puts Mo₂O₃, of which our lists have no measured sample, 0.2 eV per Mo below a mixture of Mo and MoO₂, with the metal at its fitted energy. VASP, whose U acts on other orbitals, puts it 0.1 eV above. So the energy of a reaction in which trivalent Mo changes its valence is unsure by a few tenths of an eV per Mo, which can bear on the energy above the hull."], "caution": "Some of these results are doubtful; see the notes after them.", "structure": {"cell": {"a": 5.691, "b": 7.409, "c": 10.037, "alpha": 88.89, "beta": 82.66, "gamma": 73.07}, "sites": [["Mo", "2i", 0.1684, 0.3058, 0.0583], ["Mo", "2i", 0.1778, 0.8071, 0.0559], ["Mo", "2i", 0.2291, 0.3574, 0.4141], ["Mo", "2i", 0.2327, 0.8577, 0.413], ["Mo", "2i", 0.3106, 0.4333, 0.7602], ["Mo", "2i", 0.3129, 0.9277, 0.7614], ["O", "2i", 0.013, 0.0875, 0.1184], ["O", "2i", 0.0518, 0.4212, 0.2493], ["O", "2i", 0.098, 0.6394, 0.4715], ["O", "2i", 0.1263, 0.9801, 0.6031], ["O", "2i", 0.1857, 0.2059, 0.8422], ["O", "2i", 0.2232, 0.5443, 0.9596], ["O", "2i", 0.3487, 0.7319, 0.2246], ["O", "2i", 0.3614, 0.0752, 0.3543], ["O", "2i", 0.4107, 0.3066, 0.5716], ["O", "2i", 0.4389, 0.6493, 0.7004], ["O", "2i", 0.4741, 0.8437, 0.925]], "relaxed_in": "r²SCAN+U (U = 2.7 eV on Mo)", "starting_structure": "a guess, made by putting other elements into another crystal's structure, and relaxing or resizing it with learned potentials"}, "values": {"magnetic_order": "antiferromagnetic", "kind_of_order_is_decided_in_this_method": true, "net_moment_μB_per_formula_unit": 0.0, "site_moments_μB": {"Mo1": [1.56, -1.56], "Mo2": [1.57, -1.57], "Mo3": [1.21, -1.21], "Mo4": [1.29, -1.29], "Mo5": [1.25, -1.25], "Mo6": [1.2, -1.2], "O1": [0.06, -0.06], "O2": [0.05, -0.05], "O3": [0.04, -0.04], "O4": [0.04, -0.04], "O7": [0.05, -0.05], "O8": [0.05, -0.05], "O9": [0.06, -0.06], "O10": [0.03, -0.03], "O11": [0.04, -0.04]}, "list_of_orders_from_another_structure_or_filling": [{"order": "the ground state's order (spins opposed in all of the Mo1–Mo2 pairs at 2.75 Å, none of the Mo3–Mo6 pairs at 3.13 Å, none of the Mo1–Mo5 pairs at 3.15 Å, none of the Mo4–Mo4 pairs at 3.16 Å, none of the Mo2–Mo6 pairs at 3.22 Å, none of the Mo5–Mo6 pairs at 3.68 Å, none of the Mo3–Mo5 pairs at 3.68 Å, all of the Mo2–Mo5 pairs at 3.93 Å and none at 3.97 Å)", "energy_meV_per_magnetic_atom": -22}, {"order": "spins opposed in all of the Mo1–Mo2 pairs at 2.75 Å, none of the Mo3–Mo6 pairs at 3.13 Å, none of the Mo1–Mo5 pairs at 3.15 Å, none of the Mo4–Mo4 pairs at 3.16 Å, all of the Mo2–Mo6 pairs at 3.22 Å, none of the Mo5–Mo6 pairs at 3.68 Å, none of the Mo3–Mo5 pairs at 3.68 Å, all of the Mo2–Mo5 pairs at 3.93 Å and all at 3.97 Å", "energy_meV_per_magnetic_atom": -13.4}, {"order": "spins opposed in all of the Mo1–Mo2 pairs at 2.75 Å, none of the Mo3–Mo6 pairs at 3.13 Å, all of the Mo1–Mo5 pairs at 3.15 Å, none of the Mo4–Mo4 pairs at 3.16 Å, none of the Mo2–Mo6 pairs at 3.22 Å, none of the Mo5–Mo6 pairs at 3.68 Å, none of the Mo3–Mo5 pairs at 3.68 Å, none of the Mo2–Mo5 pairs at 3.93 Å and none at 3.97 Å", "energy_meV_per_magnetic_atom": -12.3}, {"order": "spins opposed in all of the Mo1–Mo2 pairs at 2.75 Å, all of the Mo3–Mo6 pairs at 3.13 Å, all of the Mo1–Mo5 pairs at 3.15 Å, none of the Mo4–Mo4 pairs at 3.16 Å, all of the Mo2–Mo6 pairs at 3.22 Å, all of the Mo5–Mo6 pairs at 3.68 Å, none of the Mo3–Mo5 pairs at 3.68 Å, none of the Mo2–Mo5 pairs at 3.93 Å and none at 3.97 Å", "energy_meV_per_magnetic_atom": 0}]}, "ground_state": {"method": "r²SCAN+U", "program": "our DFT code", "energy_above_hull_meV_per_atom": 43}, "notes_on_the_results": {"notes": ["By their coarse meshes of k-points, the list's energies can be several meV off.", "The runs in the list of orders had another structure, spin state or filling of the orbitals than the ground state, so their energies don't measure the coupling of its spins.", "Spins are opposed in all of the Mo1–Mo2 pairs at 2.73 Å and in all of the Mo2–Mo6 pairs at 3.14 Å.", "This is the lowest state found from 53 collinear starts. The list's distances and energies, per Mo, are from rougher runs with fewer k-points, on the structure to which parallel spins first relaxed. With the two compared states relaxed and with the full k-points, this state lies 20 meV per Mo below parallel spins. The list leaves out further states, from −11.6 up.", "Parallel spins gain 73 meV per Mo when they are relaxed from the opposed order's symmetrised structure and larger moments. That shifts atoms by up to 0.12 Å, and the gain includes any tilts or other moves that come with it. The comparison of the orders is with that state.", "The electrons with a U may settle in several states, and this is the lowest that a search found in this cell.", "The crystal comes out as a metal with its U, which suits insulators: a U favours moments, and an order of charges or orbitals that would open a gap can be missed.", "A U works against bonds between atoms of Mo or W, and favours moments in their place: in our tests with r²SCAN, it removed the pairs of MoO₂'s measured structure, and took the real La₂Mo₂O₇ from 9 to 67 meV per atom above the hull. This crystal has such bonds, so its energy above the hull is probably too high. Here such atoms have moments and lie near enough to bond, so those moments, the structure and any gap may be false."]}}